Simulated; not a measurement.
{"formula": "TaCoIr", "space_group": "P6_3/mmc", "property": "Bader charges", "method": {"name": "r²SCAN, with Bader's analysis of the density", "program": "our DFT code", "known_error": "In our tests on over 100 crystals, our DFT code's and VASP's mean charges of an element differed by 0.01 e in the median, and by about 0.3 e at most, in perchlorates, where our DFT code's match a calculation with all the electrons."}, "notes": ["A Bader charge is not an oxidation state: in a salt it's usually smaller, and in an alloy it also counts how the atoms share the space.", "Our own script averages the atoms' charges, and gives any maximum of the density on a bond between two like atoms of a non-metal or metalloid to those atoms.", "Electrons between the atoms, as in an electride, count as an atom's unless the density has a maximum there.", "The values leave out spin–orbit coupling.", "The remaining notes are on the crystal's structure and ground state.", "r²SCAN puts the magnetic metals Cr, Fe and Co too low in energy beside many of their compounds, so one that has been made can seem unstable, most of all where that element is among its competing phases.", "r²SCAN can give a metal moments that are too large, or that the real one lacks, and can choose the wrong order."], "values": {"mean_charges_e": {"Ta": 1.51, "Co": -0.35, "Ir": -1.16}, "mean_basin_volumes_Å3": {"Ta": 12.1, "Co": 11.5, "Ir": 18.1}}, "structure": {"cell": {"a": 4.244, "c": 5.344}, "sites": [["Ta", "2c", "1/3", "2/3", 0.25], ["Co", "2d", "1/3", "2/3", 0.75], ["Ir", "2a", 0, 0, 0]], "relaxed_in": "r²SCAN", "starting_structure": "a calculated one from the Open Quantum Materials Database"}, "ground_state": {"method": "r²SCAN", "program": "our DFT code", "energy_above_hull_meV_per_atom": 1, "magnetic_order": "antiferromagnetic"}, "run_times": {"this_property": ["Our DFT code, r²SCAN single point with Bader charges (6 atoms, 1,296 k-points, spin-polarised): 58 s on 4 vCPUs (AMD EPYC)."]}}